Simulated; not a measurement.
{"formula": "BaCr(BO3)2", "space_group": "P-1", "property": "lattice thermal conductivity", "of": {"temperature_K": 300}, "method": {"name": "harmonic phonons by finite displacements in r²SCAN+U", "program": "Our DFT code for the forces and phonopy 4.13 for the interpolation, with our own scripts for the force constants and sums", "known_error": "In our tests of r²SCAN, 11 of 136 crystals with a measured structure had an imaginary mode, and in 7 crystals whose lowest mode was at 20i to 73i cm⁻¹, VASP's lay within 9 cm⁻¹ of it."}, "notes": ["Wavevectors q are in the reciprocal axes of the conventional cell.", "The remaining notes are on the crystal's structure and ground state.", "r²SCAN+U can choose the wrong magnetic order, or give one to a crystal that really has none.", "With a U, an order of the d orbitals can distort a crystal far more than it really does."], "caution": "Some of these results are doubtful; see the notes after them.", "structure": {"cell": {"a": 4.914, "b": 4.944, "c": 6.217, "alpha": 66.61, "beta": 89.29, "gamma": 60.91}, "sites": [["Ba", "1a", 0, 0, 0], ["Cr", "1f", 0.5, 0, 0.5], ["B", "2i", 0.2275, 0.5378, 0.6877], ["O", "2i", 0.0808, 0.3683, 0.2993], ["O", "2i", 0.3347, 0.7461, 0.6969], ["O", "2i", 0.4476, 0.2169, 0.7109]], "relaxed_in": "r²SCAN+U (U = 1 eV on Cr)", "starting_structure": "a calculated one from the Alexandria database"}, "values": {"conductivity_W_per_m_K": null}, "ground_state": {"method": "r²SCAN+U", "program": "our DFT code", "energy_above_hull_meV_per_atom": 86, "magnetic_order": "ferromagnetic", "kind_of_order_is_decided_in_this_method": false}, "notes_on_the_results": {"notes": ["No conductivity was calculated, since the Boltzmann equation needs every phonon to be real.", "With so small a gap the electrons are smeared by 0.15 eV, as a metal's are, which can put some of them across it.", "There are imaginary modes at 2 of the 8 wavevectors that were calculated. The lowest calculated mode is 128i cm⁻¹ at q = (1/2, 1/2, 0). It has 82% of its kinetic energy on O and 14% on Ba. O moves furthest. So the crystal would distort at 0 K, unless zero-point motion prevents it. Heat can make such a structure stable, which harmonic phonons can't show.", "Its d or f orbitals are ordered, and how its modes split depends on which of their states the search found.", "The remaining notes are on the crystal's structure and ground state.", "The crystal's relaxation began in space group R-3 with 10 atoms in the primitive cell, and didn't keep that symmetry.", "The magnetic order is undecided, since the lowest states are too close to rank with confidence.", "The gap depends on the order: in r²SCAN+U and on the same k-points, another state, with opposed spins and no net moment, has a gap that is 0.11 eV wider.", "In our tests on oxides of tetravalent or pentavalent Cr, so narrow a gap in r²SCAN with a U was typically a quarter of HSE06's. So it may be several times too narrow, though the only one that we could set against measurement was too wide."]}, "run_times": {"this_property": ["Our DFT code, r²SCAN+U single point, 153 runs (spin-polarised): from 26 s to 2.6 min (both of those: 10 atoms, 640 k-points) on 16 vCPUs, summing to 3.1 h.", "phonopy, phonon spectrum and thermal properties from given force constants (10 atoms): 2 s on 4 vCPUs (Intel Xeon).", "phonopy, phonon density of states from given force constants (10 atoms): 2 s on 4 vCPUs (Intel Xeon).", "Together these used 49 vCPU-hours."]}}